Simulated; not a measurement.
{"formula": "SrGeOSe2", "space_group": "P2_12_12_1", "property": "surface energy and band edges", "of": {"face": "(1 0 3)", "termination": "SrO (out of SrO2Se), with Se at 0.11 Å, Se at 0.29 Å, OSe (out of SrO2Se) at 0.81 Å and GeSe at 1.05 Å beneath it as cut"}, "method": {"name": "r²SCAN on a slab, with HSE06 for the band edges that are marked so", "program": "dft", "known_error": "In our tests on ten faces, ionisation energies were on average 0.4 eV off in HSE06 and 0.8 in r²SCAN, and up to 1.1 and 1.7 too low (MgO), and seven faces' affinities 0.3 and 0.4 eV off on average, and up to 0.9 and 1.2; the surface energy is untested."}, "notes": ["The cut parts groups that share a corner in the crystal, and leaves the bridging O on only one of them. Such a face may bond again in a way that wasn't found, and lie much lower.", "The band edges are the crystal's own, and leave out the face's states in the gap.", "The cut isn't flat, but goes round some atoms.", "The cut breaks 7.6 Sr–Se (3.20 to 3.27 Å) and 1.3 Ge–O (1.80 Å) bonds per nm², for the two new faces together.", "The slab is bare and stoichiometric. A learned potential (PET-OMat) chose its cut and starting positions, from which r²SCAN relaxed it, with its middle held. A reconstruction may have been missed.", "The remaining notes are on the crystal's structure and ground state.", "The gap in r²SCAN is typically 20 to 30% too narrow, by our tests."], "values": {"surface_energy_J_per_m2": 0.49, "ionisation_energy_eV": 6.12, "electron_affinity_eV": 3.21, "ionisation_energy_hse06_eV": 6.49, "electron_affinity_hse06_eV": 3.05, "gap_at_face_eV": 2.29, "filled_surface_states_above_valence_top_eV": 0.24, "empty_surface_states_below_conduction_bottom_eV": 0.38, "tensile_surface_stress_averaged_over_directions_N_per_m": 0.3, "outer_atoms_move_out_from_slab_middle_A": {"Sr": -0.38, "O": 0.0}}, "structure": {"cell": {"a": 4.695, "b": 8.38, "c": 12.666}, "sites": [["Sr", "4a", 0.0816, 0.0668, 0.146], ["Ge", "4a", 0.2325, 0.3393, 0.5671], ["O", "4a", 0.0209, 0.82, 0.0384], ["Se", "4a", 0.0777, 0.2502, 0.7297], ["Se", "4a", 0.079, 0.4132, 0.0324]], "relaxed_in": "r²SCAN", "starting_structure": "a calculated one from the Open Quantum Materials Database", "slab": {"atoms": 120, "thickness_A": 18.8, "surface_cell": {"a": 8.38, "b": 18.94, "gamma": 90.0}}}, "ground_state": {"method": "r²SCAN", "program": "dft", "energy_above_hull_meV_per_atom": 0, "magnetic_order": "none"}, "run_times": {"this_property": ["The learned potential PET-OMat, first guess at the structure, which DFT may not use (20 atoms): 16 s on 4 vCPUs (AMD EPYC).", "The learned potential PET-OMat, screening and relaxations of candidate slabs, 4 runs: from 1.8 min (at most 128 atoms, 1 face) to 12 min (at most 128 atoms, 14 faces) on 16 vCPUs, summing to 20 min.", "r²SCAN relaxation in a fixed cell, 6 runs (cell with vacuum): from 18 s (20 atoms, 8 k-points, 5 steps) to 2.1 min (120 atoms, 2 k-points, 7 steps) on 16 vCPUs (AMD EPYC), summing to 6.3 min.", "r²SCAN single point, 6 runs: from 21 s (20 atoms, 6 k-points, cell with vacuum) to 45 s (20 atoms, 48 k-points) on 4 vCPUs (AMD EPYC), summing to 3.4 min.", "r²SCAN single point, 6 runs (cell with vacuum): from 31 s (40 atoms, 15 k-points) to 2.8 min (120 atoms, 6 k-points) on 16 vCPUs (AMD EPYC), summing to 6.9 min.", "r²SCAN single point with band energies, 3 runs (cell with vacuum): from 74 s (40 atoms, 15 k-points, bands at 22 k-points) to 5.9 min (120 atoms, 6 k-points, bands at 10 k-points) on 16 vCPUs (AMD EPYC), summing to 9.0 min.", "r²SCAN single point with band energies, 2 runs (20 atoms, bands at 1 k-point): 26 s (20 k-points) and 30 s (30 k-points) on 4 vCPUs (AMD EPYC).", "HSE06 single point with band energies (20 atoms, 30 k-points, bands at 3 k-points): 36 s on 32 vCPUs (AMD EPYC).", "HSE06 single point, 3 runs (cell with vacuum): from 32 s (20 atoms, 6 k-points) to 4.2 min (80 atoms, 2 k-points) on 16 vCPUs (AMD EPYC), summing to 6.0 min.", "Together these used 14 vCPU-hours.", "These runs were for 3 cuts of its faces together."]}}